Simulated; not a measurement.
{"formula": "RaPb3Se4", "space_group": "Cmmm", "property": "refractive index and optical absorption", "method": {"name": "r²SCAN with spin–orbit coupling, by independent particles, with the shift that would give HSE06's gap without the coupling, and without excitons, local fields or phonons", "program": "dft", "known_error": "In our tests it missed 15 measured gaps of compounds of Tl, Pb or Bi by 0.4 eV on average, mostly too low, and eight refractive indices were 4% too high."}, "notes": ["Each transition is smeared by 0.1 eV, which limits how well an onset is placed.", "The remaining notes are on the crystal's structure and ground state.", "Nearly all the compounds of Ra from which the hull is built are copies of like elements' compounds, so a missing competing phase is likelier than usual.", "The ground state's two gaps alone don't show whether spin–orbit coupling has inverted the bands.", "Without spin–orbit coupling, the gap in r²SCAN+rVV10 of a compound of Pb, Bi or Po can be far wider than the real one, as it is in PbTe and Bi₂Te₃.", "With spin–orbit coupling a gap in r²SCAN+rVV10 is usually too narrow, unless the bands are inverted, so it needn't be nearer the real one than the gap without."], "structure": {"cell": {"a": 8.944, "b": 12.615, "c": 4.463}, "sites": [["Ra", "2a", 0, 0, 0], ["Pb", "2b", 0.5, 0, 0], ["Pb", "4f", 0.25, 0.25, 0.5], ["Se", "4h", 0.2654, 0, 0.5], ["Se", "4i", 0, 0.2576, 0]], "relaxed_in": "r²SCAN+rVV10", "starting_structure": "a guess, made by putting other elements into another crystal's structure, with its cell estimated from like compounds, by learned potentials and a fit to DFT's volumes"}, "values": {"refractive_index_at_long_wavelengths": 3.74, "electronic_permittivity": 14.0, "refractive_index_at_589_nm": 4.38, "refractive_index_at_589_nm_by_polarisation": {"along a": 4.28, "along b": 4.41, "along c": 4.44}, "birefringence_at_long_wavelengths": 0.036, "birefringence_at_589_nm": 0.155, "abbe_number": null, "onset_of_direct_absorption_at_1_per_μm_eV": 0.81, "onset_above_band_gap_eV": 0.24, "onset_of_direct_absorption_at_10_per_μm_eV": 1.59, "direct_absorption_at_589_nm_per_μm": 28, "efficiency_of_an_ideal_solar_cell_0.5_μm_thick_by_direct_absorption_percent": 16.0}, "ground_state": {"method": "r²SCAN+rVV10", "program": "dft", "energy_above_hull_meV_per_atom": 35, "magnetic_order": "none"}, "notes_on_the_results": {"notes": ["Every transition is moved up by 0.17 eV, which without the coupling would make the least direct gap 1.30 eV, as in HSE06. The coupling narrows r²SCAN's least direct gap by 0.73 eV, to 0.41 eV, which the shift makes 0.58 eV. The band gap is taken as 0.58 eV too, since the change in r²SCAN's would leave the one in HSE06 at 0.58 eV, above that direct gap.", "The polarisations' onsets lie close together: their spread, from where one reaches 1 per μm to where all do, is 0.03 eV.", "Up to 8 eV, the mean ε₂, smoothed by 0.1 eV, has a peak of 19 at 2.6 eV.", "Light of 589 nm lies above the direct gap, so the index there is the real part of a complex one, which we haven't tested and which can change fast with the wavelength. The mean index doesn't rise from 656 nm to 486, where it is 4.41 and 4.17, so it has no Abbe number.", "Sunlight (AM1.5G) offers 63.3 mA/cm² above the band gap of 0.58 eV, of which a film 500 nm thick on a mirror, with no reflection at its front, absorbs 56.1. With only the radiative loss of a perfect absorber with that gap, a film's efficiency would be 16.0%.", "Without the coupling, by the same functional and shift, absorption would reach 1 per μm at 1.52 eV, which is 0.22 eV above its band gap of 1.30 eV; the spread between polarisations would be 0.26 eV; at 589 nm the absorption would be 9.0 per μm and the index 4.39; a film's efficiency would be 27.2%."]}, "run_times": {"this_property": ["r²SCAN single point, 2 runs (8 atoms): 21 s (45 k-points) and 42 s (144 k-points) on 4 vCPUs (Intel Xeon).", "r²SCAN single point with band energies, 2 runs (8 atoms, 45 k-points): 29 s (bands at 63 k-points) and 31 s (bands at 22 k-points) on 4 vCPUs (Intel Xeon).", "HSE06 single point with band energies (8 atoms, 54 k-points, bands at 5 k-points): 19 s on 32 vCPUs (Intel Xeon).", "r²SCAN+SOC single point with band energies (8 atoms, 45 k-points, with a search for the band edges over many further k-points): 4.4 min on 16 vCPUs (Intel Xeon).", "r²SCAN+SOC ground state and band symmetries (8 atoms, 96 k-points): 1.9 min on 16 vCPUs (Intel Xeon).", "r²SCAN+SOC single point with independent-particle optics (8 atoms, 96 k-points, 2,592-point k-mesh for the optics, 100 empty bands): 29 min on 32 vCPUs (Intel Xeon).", "r²SCAN single point with independent-particle optics (8 atoms, 96 k-points, 2,592-point k-mesh for the optics, 50 empty bands): 73 s on 16 vCPUs (AMD EPYC).", "r²SCAN single point with independent-particle optics (8 atoms, 80 k-points, 50 empty bands, k·p interpolation between the k-points): 6.5 min on 4 vCPUs (Intel Xeon).", "Together these used 18 vCPU-hours."]}}